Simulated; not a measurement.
{"series": "C54 TiSi2(001) | about 7.5 Cl atoms per nm² | another conductor", "what_changes": "that conductor, and with it the match of the lattices", "about": "These values are gathered from the members' own records, and the series may have further members that aren't given here. A pair of members is compared in the methods that have both. The methods disagree on it if two put it in opposite orders, each by more than any stated margin, and it's otherwise too close to tell if one is within that margin. Signs are counted likewise. A percentage is null where the mean size is within the margin. Agreement between methods doesn't show that they're right.", "quantities": [{"quantity": "the specific resistance at 300 K, in fΩ m²", "methods_and_checks": ["Landauer transmission at zero bias between perfect leads, by plane-wave DFT, with every method on one structure. The value is 1/G − (1/G₁ + 1/G₂)/2, where G₁ and G₂ are the ballistic conductances of the two leads alone. A join with foreign atoms is in the lowest form that was found with the conductors' faces free to rearrange, and not as a process would leave it. Leads of one conductor are aligned or twinned, so their clean join has no ordinary grain boundary and little or no resistance, whereas two conductors' has its own. Its values can differ twofold between nearly tied forms, or between repeats. This method missed its lab check. On sharp joins of 27 pairs of elemental metals, the main method differed from the resistances measured in cold, mostly sputtered multilayers by a factor of 1.8 on average, with 16 too high, and several off by over threefold. A magnet counted by a quarter of the sum of its two spins' resistances. Without the 4 pairs that mix most in those samples the mean factor was 1.6. Where two pairs' measurements differ by over 75%, it ordered them rightly 83% of the time. Through a layer of h-BN it was many orders of magnitude under the one measurement, whose transferred sheet may not have been in clean contact. We found no usable measurement for a conducting liner, a residue or a compound's join."], "members": [{"member": "C54 TiSi2(001)", "note": "It has 6.8 per nm². From the bottom up, the repeat's layers of atoms around the Cl are 6 Si + 3 Ti / 4 Si + 1 Cl + 1 Ti (over 1.0 Å) / 3 Cl + 1 Ti / 6 Si + 3 Ti, with 2.1, 2.5 and 2.4 Å between their mean heights. The plane there that the fewest bonds between the leads' atoms cross has 3% as many as in the lower crystal, counting a bond as fading from 2.62 to 2.93 Å. Other forms, in r²SCAN: 4.07 (0.01 J/m² higher) and 4.83 (0.03 J/m² higher).", "r²SCAN": 12.7, "PBEsol": 11.3, "LAK": 13.9}, {"member": "Mo(110)", "note": "It has 7.7 per nm². 4:11 cells of TiSi2:Mo, with their closest rows 13° apart and strains of up to 2.0%. From the bottom up, the repeat's layers of atoms around the Cl are 8 Si + 4 Ti / 3 Cl + 3 Mo + 2 Si + 2 Ti / 1 Cl / 6 Si + 2 Cl + 2 Ti (over 0.8 Å) / 11 Mo / 11 Mo, with 2.3, 1.0, 1.4, 2.1 and 2.2 Å between their mean heights. The plane there that the fewest bonds between the leads' atoms cross has 49% as many as in the lower crystal, counting a bond as fading from 2.8 to 3.12 Å. Other forms, in r²SCAN: 3.44 (0.05 J/m² higher) and 3.68 (0.08 J/m² higher).", "r²SCAN": 3.42, "PBEsol": 3.24, "LAK": 3.54}], "agreement": {"margin": 0.02, "all methods": {"on_each_member's_sign": {"agree": 2, "disagree": 0}, "on_each_pair's_order": {"agree": 1, "disagree": 0}}, "PBEsol against r²SCAN": {"on_each_member's_sign": {"agree": 2, "disagree": 0}, "on_each_pair's_order": {"agree": 1, "disagree": 0}, "mean_difference": -0.79, "mean_absolute_difference_as_percent_of_the_mean_size": 9.8, "mean_absolute_difference_in_changes_between_members_as_percent_of_their_mean_size": 13.1}, "LAK against r²SCAN": {"on_each_member's_sign": {"agree": 2, "disagree": 0}, "on_each_pair's_order": {"agree": 1, "disagree": 0}, "mean_difference": 0.66, "mean_absolute_difference_as_percent_of_the_mean_size": 8.2, "mean_absolute_difference_in_changes_between_members_as_percent_of_their_mean_size": 11.6}}}, {"quantity": "the least work of separation that was found, with the foreign atoms free to take either face, in J/m²", "methods_and_checks": ["Plane-wave DFT, at 0 K, with the other methods as single points. A join with foreign atoms is in the lowest form that was found with the conductors' faces free to rearrange, and not as a process would leave it. Leads of one conductor are aligned or twinned, so their clean join has no ordinary grain boundary and little or no resistance, whereas two conductors' has its own. Its values can differ twofold between nearly tied forms, or between repeats. The work of separation is the least that was found for a cut at the join, with the foreign atoms free to take any place on either face, so a fast crack may need more. The leads' atoms only relax after each such move, though that can rebuild a face. None comes from or goes to the bulk on parting, so the faces keep any vacancies of the join. Works of adhesion missed our lab check, on 12 similar pairs, nearly all with Cu. Clean cells at 0 K differed from the measurements, most of which were made hot, by 99% of their size on average (10 too high)."], "members": [{"member": "C54 TiSi2(001)", "note": "It has 6.8 per nm². From the bottom up, the repeat's layers of atoms around the Cl are 6 Si + 3 Ti / 4 Si + 1 Cl + 1 Ti (over 1.0 Å) / 3 Cl + 1 Ti / 6 Si + 3 Ti, with 2.1, 2.5 and 2.4 Å between their mean heights. The plane there that the fewest bonds between the leads' atoms cross has 3% as many as in the lower crystal, counting a bond as fading from 2.62 to 2.93 Å. On parting, 1 Ti of the leads moved by over 1 Å (up to 1.9), and the work includes whatever that rebuilding gains.", "r²SCAN": 0.43, "PBEsol": 0.49}, {"member": "Mo(110)", "note": "It has 7.7 per nm². 4:11 cells of TiSi2:Mo, with their closest rows 13° apart and strains of up to 2.0%. From the bottom up, the repeat's layers of atoms around the Cl are 8 Si + 4 Ti / 3 Cl + 3 Mo + 2 Si + 2 Ti / 1 Cl / 6 Si + 2 Cl + 2 Ti (over 0.8 Å) / 11 Mo / 11 Mo, with 2.3, 1.0, 1.4, 2.1 and 2.2 Å between their mean heights. The plane there that the fewest bonds between the leads' atoms cross has 49% as many as in the lower crystal, counting a bond as fading from 2.8 to 3.12 Å. On parting, 3 Si + 1 Ti of the leads moved by over 1 Å (up to 3.2), and the work includes whatever that rebuilding gains.", "r²SCAN": 0.86, "PBEsol": 1.21, "RPBE": 0.4}]}]}